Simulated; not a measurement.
{"fragment": "MoOCl4", "formula": "MoOCl4", "covered_by": "H*, 6 in the cell, or 5.3 a nm²", "face": "Mo(110)", "about": "Part of a network of reactions for the thermal atomic layer deposition of Mo on itself. The slab was cut from the crystal at rev-vdW-DF2's lattice (a = 3.149 Å), and is 6.7 Å thick, with its lowest 50% of atoms held. In rev-vdW-DF2's tests of this slab with Cl, CO and an adatom, a finer k-mesh than the energies' moved an energy of adsorption by up to 0.03 eV (1.5%), a wider cell (where the site was the same) by 0.02 eV (0.8%), and more held layers by 0.02 eV (0.9%), where the percentages are of those energies' mean size. ", "method": "Plane-wave PAW DFT in our DFT code. rev-vdW-DF2 made the structures and vibrations, from starts that learned potentials proposed, and r²SCAN+rVV10, optB88-vdW and RPBE are single points on those structures. optB88-vdW is close kin to rev-vdW-DF2, so their agreement shows little. RPBE has no dispersion, so it binds large fragments too weakly, to the slab and to each other. A star marks what is adsorbed. Energies are electronic, with no zero-point energy unless they say so. PET-MAD ran with D3 dispersion. The slab is Mo64, with its lowest 32 atoms held, in a cell of 1.12 nm² by 25 Å, with a dipole correction. Its k-mesh is 2×2 shifted for structures and 3×3 for energies, which are extrapolated from a Gaussian smearing of 0.2 eV. Each energy had a search for lower electronic states. rev-vdW-DF2's also tested for a magnet, and the other methods have spin only where it found one. In a bond or a structure the slab's atoms are marked (s) and the layer's (l), and z is from the slab's highest atom under the layer alone. Atoms count as bonded within 1.22 times the sum of their covalent radii plus 0.1 Å, and hollows of different stacking aren't told apart. Wavenumbers are with the slab held still, so by the reduced mass the stretch of a bond to one of its atoms is too low, by up to about half where that atom is much the lighter. The layer is held still too, so the stretch of a heavy atom's bond to one of its light atoms can be several times too low. The layer's copies are spectators, and whatever the equation names is added to them. Every structure has that same count, which stay whole on the slab but are arranged anew, and its energy is taken against the layer alone, as its own search arranged it, which needn't be the lowest way. What is added can squeeze the spectators into the rest of a small cell, which can cost more than on a wide face at this coverage. Only a metal atom that is added, bare or in a complex, may bond to spectators, and not if one of its ligands is their like. Any other bond to one counts as another species, and so as another step. Whether such a layer would form, or last at a process's temperature, isn't tested here.", "the_layer_alone_in_rev-vdW-DF2": {"copies_by_their_bonds": {"H to 3 Mo": 6}}, "known_errors": ["Against 9 binding energies of H, O and small molecules on Ru, Rh and Ir, derived from measurements, the mean absolute error was 0.33 eV (29% of the mean size) in rev-vdW-DF2, 0.49 (43%) in r²SCAN+rVV10, 0.33 (29%) in optB88-vdW and 0.29 (25%) in RPBE. In rev-vdW-DF2, all of them were too strong. RPBE's error is mostly that of NH₃ and two alkanes, which it binds too weakly or not at all. In rev-vdW-DF2, 7 differences between them of over 0.2 eV (0.61 on average) were 25% off, and 100% had the right sign. So rev-vdW-DF2 missed our pass mark (0.2 eV and 25%, with differences under 50% off and 85% right in sign). Trends between faces are barely tested. No measured case had a halogen, a precursor or a large ligand, or was on Mo or a compound.", "In all 26 whole reactions that were checked against tabulated enthalpies (of metal halides, carbonyls and RuO₄), all four methods put the way from the gaseous precursor to the film too far uphill, by a mean 1.6 to 1.9 eV a molecule (47% to 57% of the mean size). Their spread doesn't show this error, and how it's shared among the steps is unknown.", "That check is of clean faces. Among spectators only two values were checked, water's binding among O on Ru and CO's barrier to burning among O on Rh (with 0.44 of a layer, against the measured 0.5), and the mean absolute error was 0.18 eV (20% of the mean size) in rev-vdW-DF2, 0.33 (37%) in r²SCAN+rVV10, 0.18 (21%) in optB88-vdW and 0.27 (30%) in RPBE. These are too few for a pass.", "A lower arrangement may exist. A fragment that is no step's reactant has seldom had such a start.", "Of 161 random states and tops on covered faces, a search twice as long from another seed found one lower by over 0.1 eV for 29 (18%), by 1.12 eV at most, and only a higher one for 25. It found one for 1 of the 2 that had none.", "In 14 random cases with no spin in the narrower cells, VASP's r²SCAN+rVV10 gave the saddles' heights over their two ends within 0.008 eV of this program's on average (1.0% of their mean size), and 0.04 eV at worst."], "search": "The learned potential PET-MAD relaxed 56 starts, and then 32 changes to the lowest. The starts brought the free molecule down onto the layer or into a hole in it, or took its poses from the clean face, so a lower form may lie behind a barrier. One more had DFT's state on the clean face, held while the spectators settled. Some were set aside, as it broke up (24 starts). Another learned potential relaxed the lowest again. DFT relaxed 7 of the proposed structures. The given state is from one that was taken from the path of a step.", "reaction": "MoOCl4(g) → MoOCl4*", "its_energy_eV": {"covered": {"rev-vdW-DF2": -5.84, "r²SCAN+rVV10": -6.51, "optB88-vdW": -5.77, "RPBE": -3.6, "range": "2.91 eV, 54% of their mean size (0.74 eV without RPBE)", "signs": "agree"}, "clean": {"rev-vdW-DF2": -6.07, "r²SCAN+rVV10": -6.79, "optB88-vdW": -5.98, "RPBE": -3.88}}, "rise_from_the_clean_face_eV": {"rev-vdW-DF2": 0.24, "r²SCAN+rVV10": 0.29, "optB88-vdW": 0.21, "RPBE": 0.28, "range": "0.08 eV, 31% of their mean size (0.08 eV without RPBE)", "signs": "agree"}, "in_rev-vdW-DF2": {"bonded": "Mo to 3 Mo; Cl to 2 Mo (×3); O to 3 Mo", "bonded_on_the_clean_face": "Mo to 4 Mo; Cl to 3 Mo (×2); Cl to 2 Mo; O to 3 Mo", "bonds_to_the_slab_Å": {"Mo1–Mo(s)": [2.49, 2.69, 2.78], "Cl2–Mo(s)": [2.55, 2.61], "Cl3–Mo(s)": [2.53, 2.65], "Cl5–Mo(s)": [2.52, 2.54], "O6–Mo(s)": [2.05, 2.1, 2.12]}, "own_bonds_Å": {"Mo1–Cl2": 2.47, "Mo1–Cl3": 2.49, "Mo1–Cl4": 2.35, "Mo1–Cl5": 2.61, "Mo1–O6": 2.4}, "bader_charge_e": -2.17, "bader_charges_e": {"Mo1": 1.06, "Cl2": -0.55, "Cl3": -0.54, "Cl4": -0.54, "Cl5": -0.54, "O6": -1.07}, "work_function_eV": {"the_layer_alone": 4.86, "with_it": 5.43}, "wavenumbers_cm-1": "41 63 87 109 115 128 155 181 191 193 215 238 247 260 338 351 368 481", "to_the_nearest_spectators_Å": ["O6–H(l) 2.70", "Cl2–H(l) 2.92", "Cl3–H(l) 3.09"], "structure_Å": "Mo1 0.00 0.00 2.06; Cl2 2.41 -0.47 2.29; Cl3 -1.07 -2.25 2.15; Cl4 -0.81 0.48 4.21; Cl5 1.17 2.33 2.21; O6 -2.27 0.17 1.31; Mo(s) 0.10 -1.69 -0.02; Mo(s) -0.88 1.00 -0.04; Mo(s) 1.82 0.95 0.18; Mo(s) 2.78 -1.61 0.04; Mo(s) -2.68 -1.56 0.15; Mo(s) 0.89 3.54 0.01; Mo(s) -3.62 1.00 0.01; H(l) -3.19 2.70 1.13; H(l) 4.08 -2.54 1.07; H(l) -0.52 -5.09 1.07"}, "doubts": ["Some of these results are doubtful; see the notes after them."], "notes_on_the_results": {"doubts": ["In rev-vdW-DF2 4 of 7 starts of MoOCl4* didn't stay as they were. The lowest of those became MoOCl3* + Cl*, 0.74 eV below the given state, which may be short-lived.", "On PET-MAD 24 of 56 starts of MoOCl4* broke up, so it may split where it reaches the slab, as most of those starts put it in a ready hole in the layer. Its state is only the lowest that stayed whole.", "In rev-vdW-DF2 2 of 4 starts of MoOCl4* on the clean face didn't stay as they were. The lowest of those became MoOCl2* + 2 Cl*, 1.17 eV below the given state, which may be short-lived.", "On PET-MAD 63 of 64 starts of MoOCl4* on the clean face broke up, so it may split as it lands. Its state is only the lowest that stayed whole."]}, "run_times": ["a search for a fragment's layers with the learned potential PET-MAD (90 atoms): 822 s on 16 vCPUs (AMD EPYC).", "anneals by molecular dynamics, and relaxations with a learned potential, and not DFT (70 atoms): 67 s on one shared H100.", "relaxations with a learned potential, and not DFT, 2 runs (70 to 76 atoms): 1 s each on one shared H100.", "rev-vdW-DF2 relaxation of a slab in our DFT code, 12 runs (70 to 76 atoms): 33 to 342 s each on 16 vCPUs (AMD EPYC, Intel Xeon).", "rev-vdW-DF2 single point on a slab in our DFT code, with a search for lower electronic states, 7 runs (70 to 76 atoms): 22 to 528 s each on 16 vCPUs (AMD EPYC).", "a search for a fragment's poses with the learned potential PET-MAD (70 atoms): 375 s on 16 vCPUs (AMD EPYC).", "a search for a fragment's poses among spectators with the learned potential PET-MAD, 2 runs (76 atoms): 639 to 825 s each on 16 vCPUs (AMD EPYC, Intel Xeon).", "a search for spectators' places around a held fragment with the learned potential PET-MAD (76 atoms): 69 s on 16 vCPUs (Intel Xeon).", "r²SCAN+rVV10 single point on a slab in our DFT code, with a search for lower electronic states, 4 runs (70 to 76 atoms): 117 to 576 s each on 16 vCPUs (AMD EPYC).", "optB88-vdW single point on a slab in our DFT code, with a search for lower electronic states, 4 runs (70 to 76 atoms): 33 to 388 s each on 16 vCPUs (AMD EPYC).", "RPBE single point on a slab in our DFT code, with a search for lower electronic states, 4 runs (70 to 76 atoms): 31 to 263 s each on 16 vCPUs (AMD EPYC).", "rev-vdW-DF2 force constants of an adsorbate by finite differences in our DFT code (76 atoms): 793 s on 16 vCPUs (AMD EPYC).", "rev-vdW-DF2 relaxation with a molecule's height held in our DFT code, with the learned potential PET-MAD choosing the steps (76 atoms): 167 s on 16 vCPUs (AMD EPYC)."]}